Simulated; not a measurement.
{"series": "Wet etching by water, with no further water molecules: Si(OH)₃ bound to SiH₃ through a bridge", "what_changes": "the bridge", "about": "These values are gathered from the members' own records, and the series may have further members that aren't given here. A pair of members is compared in the methods that have both. The methods disagree on it if two put it in opposite orders, each by more than any stated margin, and it's otherwise too close to tell if one is within that margin. Signs are counted likewise. A percentage is null where the mean size is within the margin. Agreement between methods doesn't show that they're right.", "quantities": [{"quantity": "the free-energy barrier at 25 °C, in kJ/mol, as the largest rise from the separate reactants, their complex or an intermediate", "methods_and_checks": ["Each cluster is a free molecule, whose name gives the bond that breaks after a dash, or as atoms 1 and 2 of its SMILES, and one step's rate isn't a film's etch rate. The functionals' values are def2-TZVPD single points by PySCF 2.15.1, in SMD water unless another continuum is named, on B3LYP-D4's structures, which a learned potential proposed, and with B3LYP-D4's vibrations. Any CCSD(T) is Psi4 1.11's DLPNO, with MP2's correction to the basis limit and ωB97M-V's solvation. The separate reactants are the cluster alone, and the etchant with its waters, each at 1 mol/L but for water, which is pure. Every method's barrier is along the path whose top is the lowest found by ωB97M-V, though it may start from a minimum beside that path, and every method's highest free energy is on that same path, which needn't be the lowest by the other methods. These calculations missed their check against measurements. ωB97M-V's barriers are 13 kJ/mol (17%) off on average for molecules in water, and order 49 of 53 clearly different pairs rightly, but its differences are about as far off as the measured ones are large. Against films' etch rates it's 27 kJ/mol (30%) off for Si, Ge and their compounds, and 44 (54%) too low for metals' oxides. It orders only 24 of 35 clear pairs of films rightly, and wrongly makes nitride faster than silica in dilute HF, and Ge slower than Si in H₂O₂."], "members": [{"member": "Si(OH)₃–OSiH₃", "note": "Associative.", "ωB97M-V": 143.0, "PBE0-D3(BJ)": 139.4, "r²SCAN-D4": 133.9, "LC-ωPBE-D3(BJ)": 142.9, "CCSD(T)": 152.6, "ωB97M-V in C-PCM": 142.0}, {"member": "Si(OH)₃–NHSiH₃", "note": "Direct.", "ωB97M-V": 123.5, "PBE0-D3(BJ)": 128.6, "r²SCAN-D4": 121.1, "LC-ωPBE-D3(BJ)": 131.6, "CCSD(T)": 131.4, "ωB97M-V in C-PCM": 139.7}, {"member": "Si(OH)₃–CH₂SiH₃", "note": "Direct.", "ωB97M-V": 205.9, "PBE0-D3(BJ)": 196.8, "r²SCAN-D4": 187.2, "LC-ωPBE-D3(BJ)": 205.7, "CCSD(T)": 214.3, "ωB97M-V in C-PCM": 205.7}], "agreement": {"margin": 4.0, "all methods": {"on_each_member's_sign": {"agree": 3, "disagree": 0}, "on_each_pair's_order": {"agree": 2, "disagree": 0, "too_close_to_tell": 1}}, "PBE0-D3(BJ) against ωB97M-V": {"on_each_member's_sign": {"agree": 3, "disagree": 0}, "on_each_pair's_order": {"agree": 3, "disagree": 0}, "mean_difference": -2.53, "mean_absolute_difference_as_percent_of_the_mean_size": 3.8, "mean_absolute_difference_in_changes_between_members_as_percent_of_their_mean_size": 17.2}, "r²SCAN-D4 against ωB97M-V": {"on_each_member's_sign": {"agree": 3, "disagree": 0}, "on_each_pair's_order": {"agree": 3, "disagree": 0}, "mean_difference": -10.1, "mean_absolute_difference_as_percent_of_the_mean_size": 6.4, "mean_absolute_difference_in_changes_between_members_as_percent_of_their_mean_size": 19.8}, "LC-ωPBE-D3(BJ) against ωB97M-V": {"on_each_member's_sign": {"agree": 3, "disagree": 0}, "on_each_pair's_order": {"agree": 3, "disagree": 0}, "mean_difference": 2.6, "mean_absolute_difference_as_percent_of_the_mean_size": 1.8, "mean_absolute_difference_in_changes_between_members_as_percent_of_their_mean_size": 10.1}, "CCSD(T) against ωB97M-V": {"on_each_member's_sign": {"agree": 3, "disagree": 0}, "on_each_pair's_order": {"agree": 3, "disagree": 0}, "mean_difference": 8.63, "mean_absolute_difference_as_percent_of_the_mean_size": 5.5, "mean_absolute_difference_in_changes_between_members_as_percent_of_their_mean_size": 2.1}, "ωB97M-V in C-PCM against ωB97M-V": {"on_each_member's_sign": {"agree": 3, "disagree": 0}, "on_each_pair's_order": {"agree": 2, "disagree": 0, "too_close_to_tell": 1}, "mean_difference": 5.0, "mean_absolute_difference_as_percent_of_the_mean_size": 3.7, "mean_absolute_difference_in_changes_between_members_as_percent_of_their_mean_size": 20.9}}}, {"quantity": "the path's highest free energy above the separate reactants at 25 °C, in kJ/mol", "methods_and_checks": ["Each cluster is a free molecule, whose name gives the bond that breaks after a dash, or as atoms 1 and 2 of its SMILES, and one step's rate isn't a film's etch rate. The functionals' values are def2-TZVPD single points by PySCF 2.15.1, in SMD water unless another continuum is named, on B3LYP-D4's structures, which a learned potential proposed, and with B3LYP-D4's vibrations. Any CCSD(T) is Psi4 1.11's DLPNO, with MP2's correction to the basis limit and ωB97M-V's solvation. The separate reactants are the cluster alone, and the etchant with its waters, each at 1 mol/L but for water, which is pure. Every method's barrier is along the path whose top is the lowest found by ωB97M-V, though it may start from a minimum beside that path, and every method's highest free energy is on that same path, which needn't be the lowest by the other methods. These calculations missed their check against measurements. ωB97M-V's barriers are 13 kJ/mol (17%) off on average for molecules in water, and order 49 of 53 clearly different pairs rightly, but its differences are about as far off as the measured ones are large. Against films' etch rates it's 27 kJ/mol (30%) off for Si, Ge and their compounds, and 44 (54%) too low for metals' oxides. It orders only 24 of 35 clear pairs of films rightly, and wrongly makes nitride faster than silica in dilute HF, and Ge slower than Si in H₂O₂."], "members": [{"member": "Si(OH)₃–OSiH₃", "ωB97M-V": 143.0, "PBE0-D3(BJ)": 139.4, "r²SCAN-D4": 133.9, "LC-ωPBE-D3(BJ)": 142.9, "CCSD(T)": 152.6, "ωB97M-V in C-PCM": 142.0}, {"member": "Si(OH)₃–NHSiH₃", "ωB97M-V": 123.5, "PBE0-D3(BJ)": 128.6, "r²SCAN-D4": 121.1, "LC-ωPBE-D3(BJ)": 131.6, "CCSD(T)": 131.4, "ωB97M-V in C-PCM": 139.7}, {"member": "Si(OH)₃–CH₂SiH₃", "ωB97M-V": 205.9, "PBE0-D3(BJ)": 196.8, "r²SCAN-D4": 187.2, "LC-ωPBE-D3(BJ)": 205.7, "CCSD(T)": 214.3, "ωB97M-V in C-PCM": 205.7}], "agreement": {"margin": 4.0, "all methods": {"on_each_member's_sign": {"agree": 3, "disagree": 0}, "on_each_pair's_order": {"agree": 2, "disagree": 0, "too_close_to_tell": 1}}, "PBE0-D3(BJ) against ωB97M-V": {"on_each_member's_sign": {"agree": 3, "disagree": 0}, "on_each_pair's_order": {"agree": 3, "disagree": 0}, "mean_difference": -2.53, "mean_absolute_difference_as_percent_of_the_mean_size": 3.8, "mean_absolute_difference_in_changes_between_members_as_percent_of_their_mean_size": 17.2}, "r²SCAN-D4 against ωB97M-V": {"on_each_member's_sign": {"agree": 3, "disagree": 0}, "on_each_pair's_order": {"agree": 3, "disagree": 0}, "mean_difference": -10.1, "mean_absolute_difference_as_percent_of_the_mean_size": 6.4, "mean_absolute_difference_in_changes_between_members_as_percent_of_their_mean_size": 19.8}, "LC-ωPBE-D3(BJ) against ωB97M-V": {"on_each_member's_sign": {"agree": 3, "disagree": 0}, "on_each_pair's_order": {"agree": 3, "disagree": 0}, "mean_difference": 2.6, "mean_absolute_difference_as_percent_of_the_mean_size": 1.8, "mean_absolute_difference_in_changes_between_members_as_percent_of_their_mean_size": 10.1}, "CCSD(T) against ωB97M-V": {"on_each_member's_sign": {"agree": 3, "disagree": 0}, "on_each_pair's_order": {"agree": 3, "disagree": 0}, "mean_difference": 8.63, "mean_absolute_difference_as_percent_of_the_mean_size": 5.5, "mean_absolute_difference_in_changes_between_members_as_percent_of_their_mean_size": 2.1}, "ωB97M-V in C-PCM against ωB97M-V": {"on_each_member's_sign": {"agree": 3, "disagree": 0}, "on_each_pair's_order": {"agree": 2, "disagree": 0, "too_close_to_tell": 1}, "mean_difference": 5.0, "mean_absolute_difference_as_percent_of_the_mean_size": 3.7, "mean_absolute_difference_in_changes_between_members_as_percent_of_their_mean_size": 20.9}}}, {"quantity": "the free energy of the whole reaction with the neutral reagent, between separate molecules with no explicit water at 25 °C, in kJ/mol", "methods_and_checks": ["Each cluster is a free molecule, whose name gives the bond that breaks after a dash, or as atoms 1 and 2 of its SMILES, and one step's rate isn't a film's etch rate. The functionals' values are def2-TZVPD single points by PySCF 2.15.1, in SMD water unless another continuum is named, on B3LYP-D4's structures, which a learned potential proposed, and with B3LYP-D4's vibrations. Any CCSD(T) is Psi4 1.11's DLPNO, with MP2's correction to the basis limit and ωB97M-V's solvation. The separate reactants are the cluster alone, and the etchant with its waters, each at 1 mol/L but for water, which is pure.", "Against eight measured equilibria, ωB97M-V's net reactions are 28 kJ/mol (109%) too favourable for the four in which HF replaces a borate's OH, and 6 (47%) off on average for the rest."], "members": [{"member": "Si(OH)₃–OSiH₃", "ωB97M-V": 4.7, "PBE0-D3(BJ)": 5.0, "r²SCAN-D4": 3.9, "LC-ωPBE-D3(BJ)": 6.6, "CCSD(T)": 7.1, "ωB97M-V in C-PCM": 5.4}, {"member": "Si(OH)₃–NHSiH₃", "ωB97M-V": -37.4, "PBE0-D3(BJ)": -35.2, "r²SCAN-D4": -40.4, "LC-ωPBE-D3(BJ)": -33.6, "CCSD(T)": -36.3, "ωB97M-V in C-PCM": -41.5}, {"member": "Si(OH)₃–CH₂SiH₃", "ωB97M-V": -95.7, "PBE0-D3(BJ)": -90.2, "r²SCAN-D4": -100.4, "LC-ωPBE-D3(BJ)": -89.5, "CCSD(T)": -96.1, "ωB97M-V in C-PCM": -101.7}], "agreement": {"margin": 4.0, "all methods": {"on_each_member's_sign": {"agree": 2, "disagree": 0, "too_close_to_tell": 1}, "on_each_pair's_order": {"agree": 3, "disagree": 0}}, "PBE0-D3(BJ) against ωB97M-V": {"on_each_member's_sign": {"agree": 3, "disagree": 0}, "on_each_pair's_order": {"agree": 3, "disagree": 0}, "mean_difference": 2.67, "mean_absolute_difference_as_percent_of_the_mean_size": 5.8, "mean_absolute_difference_in_changes_between_members_as_percent_of_their_mean_size": 5.2}, "r²SCAN-D4 against ωB97M-V": {"on_each_member's_sign": {"agree": 2, "disagree": 0, "too_close_to_tell": 1}, "on_each_pair's_order": {"agree": 3, "disagree": 0}, "mean_difference": -2.83, "mean_absolute_difference_as_percent_of_the_mean_size": 6.2, "mean_absolute_difference_in_changes_between_members_as_percent_of_their_mean_size": 3.9}, "LC-ωPBE-D3(BJ) against ωB97M-V": {"on_each_member's_sign": {"agree": 3, "disagree": 0}, "on_each_pair's_order": {"agree": 3, "disagree": 0}, "mean_difference": 3.97, "mean_absolute_difference_as_percent_of_the_mean_size": 8.6, "mean_absolute_difference_in_changes_between_members_as_percent_of_their_mean_size": 4.3}, "CCSD(T) against ωB97M-V": {"on_each_member's_sign": {"agree": 3, "disagree": 0}, "on_each_pair's_order": {"agree": 3, "disagree": 0}, "mean_difference": 1.03, "mean_absolute_difference_as_percent_of_the_mean_size": 2.8, "mean_absolute_difference_in_changes_between_members_as_percent_of_their_mean_size": 2.8}, "ωB97M-V in C-PCM against ωB97M-V": {"on_each_member's_sign": {"agree": 3, "disagree": 0}, "on_each_pair's_order": {"agree": 3, "disagree": 0}, "mean_difference": -3.13, "mean_absolute_difference_as_percent_of_the_mean_size": 7.8, "mean_absolute_difference_in_changes_between_members_as_percent_of_their_mean_size": 6.7}}}]}